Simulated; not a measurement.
{"material": "amorphous Ge₄₆S₅₄", "family": "infrared chalcogenide glasses", "design": {"base": "Ge", "second": "S", "second_percent": 54, "third": null, "third_percent": 0, "fourth": null, "fourth_percent": 0}, "nominal_atomic_percent": {"Ge": 46.0, "S": 54.0}, "method": "One cell of this glass, which learned potentials quenched from the melt and DFT then relaxed. One cell's values scatter about the glass's. The melts were cooled under a load, which was chosen to bring six trial glasses near their measured densities. So fast a quench leaves more disorder than a real glass has, and the composition may really crystallise or unmix. VASP then calculated the cells in r²SCAN+rVV10 at one k-point, without spin. A cell counts as relaxed if no force is over 0.15 eV/Å. A learned potential proposes how the ions follow a strain or a field, and directions in which it slides are pinned. That can leave one cell's modulus a fifth too high. The moduli are Voigt's averages, an upper bound. Neighbours are counted within 0.4 Å of the sum of their covalent radii but not across four-membered rings, and their means are over the atoms. The mean bond length averages each kind of bond's median. The formation energy is from the elements' crystals and molecules, whose runs had their own cutoff and k-meshes, with no correction. The electrons' responses are plain r²SCAN's. The spectrum is of independent electrons on a finer mesh, with the empty bands raised by HSE06's shift. Tauc's line is fitted where α is 100,000 to 400,000 per cm. The index is at 1550 nm, from that spectrum alone. The index leaves out the defects' absorption, below the Tauc gap or under 0.25 eV in r²SCAN. A nearly gapless cell's index can be a fifth from the others'.", "check_against_measurements": {"summary": "Against measurements on chalcogenide films and glasses, this method's mean error, and its root-mean-square error in a change, were: density 3% low and 4% (32 cases, and 1 with no value); Young's modulus 14% low and 20% (32 cases); index 7% high and 11% (18 cases); dielectric constant κ 4% high and 24% (8 cases, and 2 with no value); Tauc gap 22% low and 29% (27 cases). Over amorphous materials of all sorts, they were 1% high and 2% for 50 bond lengths, and 1% high and 13% for 53 coordination numbers. Between like materials the Tauc gap did no better than predicting no change. There were too few cases to judge dielectric constant κ. No formation energy or thermal conductivity was compared.", "properties": {"density": {"bar": "met", "least_change_taken_as_resolved": "10%"}, "Young's modulus": {"bar": "missed, with an error in a change of 20%, against a bar of 13% and 44% for predicting no change", "least_change_taken_as_resolved": "22%"}, "refractive index": {"bar": "missed, with an error in a change of 11%, against a bar of 3.5% and 22% for predicting no change", "least_change_taken_as_resolved": "13%"}, "mean bond length": {"bar": "missed, with an error in a change of 2.7% among films, against a bar of 2% and 22% for predicting no change", "least_change_taken_as_resolved": "4%"}, "mean coordination number": {"bar": "missed, with an error in a change of 13% (15% among films), against a bar of 10% and 69% for predicting no change", "least_change_taken_as_resolved": "17%"}}, "failed": {"Tauc gap, between like materials": "an error in a change of 29%, against a bar of 9% and 24% for predicting no change"}}, "atoms_in_the_cell": {"Ge": 46, "S": 54}, "density_g_per_cm3": 3.416, "youngs_modulus_gpa": 28.65, "mean_coordination": 2.9, "mean_bond_length_angstrom": 2.314, "formation_energy_ev_per_atom": -0.193, "bulk_modulus_gpa": 19.78, "shear_modulus_gpa": 11.382, "failures": [], "structure_from_the_learned_potential": {"cubic_cell_side_angstrom": 13.608, "positions_angstrom": {"Ge": [[0.636, 11.039, 7.476], [9.393, 8.456, 2.468], [9.903, 13.371, 0.852], [12.256, 9.269, 10.584], [8.881, 3.74, 11.632], [5.448, 1.168, 12.904], [2.623, 7.679, 1.195], [13.44, 2.428, 4.048], [6.705, 6.415, 13.228], [9.827, 3.334, 3.476], [13.105, 0.302, 11.526], [13.361, 12.386, 1.998], [2.29, 6.07, 8.708], [3.409, 12.204, 13.474], [11.697, 5.664, 5.174], [5.964, 10.023, 2.546], [4.498, 9.275, 12.562], [9.569, 3.719, 6.858], [4.267, 8.866, 8.218], [6.012, 3.952, 1.647], [11.733, 11.608, 0.286], [2.108, 9.008, 6.788], [8.991, 11.921, 2.76], [5.597, 11.791, 7.388], [8.068, 10.062, 11.665], [13.303, 1.3, 1.719], [7.785, 1.308, 0.426], [3.473, 2.908, 4.074], [11.058, 6.483, 11.417], [10.018, 11.239, 8.796], [12.632, 11.166, 4.011], [10.354, 0.981, 9.99], [7.685, 11.22, 6.111], [3.676, 0.21, 6.296], [6.039, 7.683, 6.97], [2.73, 13.282, 11.281], [1.758, 11.111, 1.387], [5.935, 3.626, 10.549], [4.828, 5.011, 6.571], [12.191, 1.828, 6.256], [7.927, 8.784, 5.819], [1.782, 8.934, 4.25], [1.472, 12.967, 8.958], [9.803, 8.402, 12.578], [0.922, 6.793, 11.703], [9.433, 7.293, 8.518]], "S": [[8.128, 10.21, 1.397], [13.147, 8.997, 4.115], [7.263, 12.356, 4.212], [5.185, 3.399, 12.861], [2.141, 6.94, 3.225], [13.121, 11.726, 12.091], [8.868, 6.948, 0.529], [2.881, 10.645, 3.281], [11.963, 4.067, 6.988], [1.378, 1.301, 12.126], [0.914, 8.771, 10.634], [9.985, 8.259, 6.454], [8.66, 9.5, 9.308], [9.889, 12.4, 10.646], [13.538, 12.313, 5.755], [13.044, 0.335, 9.304], [10.794, 4.336, 10.739], [6.592, 5.66, 7.791], [10.376, 10.781, 4.154], [2.598, 6.212, 13.121], [3.492, 0.662, 4.135], [9.318, 12.439, 7.083], [12.158, 10.332, 8.433], [7.509, 5.426, 11.124], [1.171, 9.176, 0.477], [11.056, 0.985, 2.338], [5.363, 3.319, 5.274], [2.04, 1.03, 7.547], [3.693, 3.715, 2.066], [3.799, 7.336, 9.772], [11.284, 1.328, 12.193], [12.742, 6.349, 12.905], [4.956, 10.726, 9.302], [3.715, 11.574, 6.16], [9.991, 1.861, 5.369], [12.113, 4.178, 3.295], [3.226, 4.235, 7.876], [3.944, 0.52, 0.828], [6.476, 8.306, 11.695], [7.3, 8.143, 3.759], [1.056, 5.097, 10.255], [11.338, 9.38, 0.43], [8.866, 3.318, 0.19], [1.015, 7.096, 7.191], [9.346, 5.214, 4.993], [7.928, 2.069, 10.554], [4.768, 0.565, 10.821], [5.624, 0.422, 7.393], [4.553, 6.917, 5.451], [5.439, 11.276, 13.365], [1.554, 3.665, 4.908], [11.708, 7.203, 9.361], [4.841, 8.21, 1.129], [6.87, 1.817, 2.386]]}}, "structure_relaxed_by_dft": {"cubic_cell_side_angstrom": 13.51, "positions_angstrom": {"Ge": [[0.644, 10.966, 7.396], [9.414, 8.413, 2.438], [9.79, 13.284, 0.821], [12.206, 9.184, 10.55], [8.801, 3.681, 11.492], [5.41, 1.156, 12.763], [2.628, 7.602, 1.256], [13.256, 2.318, 4.097], [6.657, 6.323, 13.088], [9.68, 3.385, 3.409], [13.022, 0.329, 11.45], [13.263, 12.378, 1.969], [2.273, 6.0, 8.663], [3.373, 12.096, 13.307], [11.589, 5.677, 5.128], [5.956, 9.844, 2.773], [4.451, 9.185, 12.483], [9.432, 3.774, 6.833], [4.223, 8.838, 8.209], [5.966, 3.882, 1.647], [11.622, 11.535, 0.292], [2.106, 8.93, 6.738], [8.869, 11.861, 2.725], [5.612, 11.745, 7.41], [7.981, 10.01, 11.578], [13.169, 1.382, 1.651], [7.712, 1.253, 0.354], [3.406, 2.88, 4.031], [10.979, 6.407, 11.315], [10.017, 11.153, 8.716], [12.515, 11.111, 3.965], [10.278, 0.999, 9.889], [7.68, 11.179, 6.102], [3.685, 0.194, 6.185], [6.021, 7.684, 6.952], [2.709, 13.2, 11.15], [1.72, 11.027, 1.343], [5.863, 3.565, 10.412], [4.812, 4.987, 6.507], [11.961, 1.835, 6.32], [7.948, 8.734, 5.819], [1.726, 8.872, 4.234], [1.483, 12.878, 8.861], [9.692, 8.314, 12.476], [0.941, 6.739, 11.667], [9.457, 7.185, 8.429]], "S": [[7.98, 10.113, 1.414], [12.999, 8.938, 4.113], [7.194, 12.338, 4.221], [5.12, 3.396, 12.724], [2.083, 6.844, 3.27], [13.06, 11.646, 12.02], [8.812, 6.841, 0.513], [2.802, 10.595, 3.284], [11.875, 4.123, 6.969], [1.387, 1.302, 12.087], [0.983, 8.725, 10.615], [10.031, 8.255, 6.418], [8.639, 9.428, 9.222], [9.876, 12.305, 10.571], [13.416, 12.25, 5.702], [12.976, 0.391, 9.206], [10.717, 4.285, 10.582], [6.584, 5.634, 7.711], [10.254, 10.664, 4.06], [2.616, 6.136, 13.065], [3.546, 0.634, 4.029], [9.386, 12.381, 6.993], [12.132, 10.217, 8.389], [7.46, 5.38, 10.956], [1.087, 9.039, 0.575], [10.895, 1.031, 2.306], [5.331, 3.289, 5.206], [1.998, 1.005, 7.376], [3.617, 3.712, 2.028], [3.837, 7.218, 9.705], [11.214, 1.361, 12.139], [12.635, 6.311, 12.855], [4.893, 10.711, 9.323], [3.802, 11.454, 6.084], [9.796, 1.894, 5.322], [11.989, 4.12, 3.318], [3.233, 4.176, 7.833], [3.937, 0.497, 0.806], [6.431, 8.239, 11.586], [7.311, 8.005, 3.781], [1.046, 5.027, 10.23], [11.22, 9.316, 0.472], [8.781, 3.275, 0.151], [0.995, 7.014, 7.146], [9.206, 5.273, 5.011], [7.862, 1.997, 10.402], [4.749, 0.577, 10.675], [5.621, 0.478, 7.316], [4.51, 6.925, 5.427], [5.405, 11.203, 13.158], [1.518, 3.567, 4.949], [11.716, 7.126, 9.288], [4.831, 8.141, 1.194], [6.775, 1.707, 2.32]]}}, "run_times": ["melt and quench on a learned NEP in LAMMPS, and an anneal on PET-MAD-S 1.6, 6 runs (100 atoms): 1,341 to 1,372 s each on 4 vCPUs (AMD EPYC).", "r²SCAN+rVV10 relaxation in VASP, 6 runs (100 atoms): 230 to 1,018 s each on 16 vCPUs (AMD EPYC, Intel Xeon).", "r²SCAN response to a field in VASP, 4 runs (100 atoms): 980 to 1,982 s each on 16 vCPUs (AMD EPYC, Intel Xeon).", "r²SCAN+rVV10 force constants in VASP, 4 runs (100 atoms): 385 to 956 s each on 16 vCPUs (AMD EPYC, Intel Xeon).", "r²SCAN+rVV10 elastic constants in VASP, 6 runs (100 atoms): 593 to 969 s each on 16 vCPUs (AMD EPYC, Intel Xeon).", "HSE06 levels in VASP, 4 runs (100 atoms): 117 to 204 s each on 16 vCPUs (AMD EPYC, Intel Xeon).", "r²SCAN optical spectrum in VASP, 4 runs (100 atoms): 428 to 664 s each on 16 vCPUs (AMD EPYC, Intel Xeon)."]}